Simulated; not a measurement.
{"formula": "Pb2AuNpO8", "space_group": "C2/m", "property": "orbital make-up of the electronic states", "method": {"name": "r²SCAN, with Löwdin's projections of the states", "program": "our DFT code", "known_error": "In our tests on 61 crystals, our DFT code and VASP agreed within 0.05 eV on a centre and 1 point on a share nine times in ten, but another choice of orbitals often changes a share by 10 to 60% of itself, and typically moves a centre by 0.1 eV, or by 0.3 for an early metal's d and 0.7 for a metal's p."}, "notes": ["Our DFT code projects the states on free atoms' orbitals, made orthogonal by Löwdin's method, and our own script averages over energy, so counts and shares are approximate.", "A shell's centre is the mean energy of the middle 80% of its filled states, over all its element's atoms, and its marks are the means around their 10% and 90% points. Its count includes its share of the bonds, so a formally empty shell has one too.", "What a shell has below the lowest energy that is counted, as in the 2s bands of N, O and F, is left out, so its count can be short.", "Energies are from the Fermi level, and states are counted down to −12 eV, or −17 for Pb 6s. A shell may have gaps between its marks, so its centre is a mean and needn't be a level. Weight in a distant band can pull a mark far out, and the centre too.", "In reality the 5f states of Np are much changed by spin–orbit coupling and by correlation, which are left out, so their figures are only a rough guide.", "Densities of states are of both spins, and are converged to about 5%, except beside narrow peaks and in dips. Those at the Fermi level are averaged over about 0.1 eV, so beside a steep edge they take in its tail.", "The rest of the states lies in shells that aren't named, such as most elements' outer s, or in no orbital, as between the atoms. Most metals' empty p shells aren't projected on, so their neighbours' counts and shares take in part of that weight.", "The d shell of Np is wide enough to take in part of the neighbours' states, so its weight in the filled states and at the Fermi level can be too high.", "These states are calculated without spin–orbit coupling, which would split Au 5d and Pb 6p.", "The remaining notes are on the crystal's structure and ground state.", "A partly filled 5f shell has several states in r²SCAN, and a calculation can end in one that is up to 0.1 eV per atom above the lowest, with another gap and another ranking of the magnetic orders.", "The ground state's moments on neptunium are the spins alone, without the orbital moments that spin–orbit coupling brings. The real moments on neptunium, and their order, may be quite different, or they may vanish.", "r²SCAN puts the filled 5f levels of neptunium too high and the empty ones too low, which can close a gap, and then makes its magnetic order unreliable.", "Without a U, r²SCAN can turn an insulating oxide or halide with moments into a metal.", "r²SCAN can give a metal moments that are too large, or that the real one lacks, and can choose the wrong order."], "caution": "The crystal's structure or ground state is in some doubt; see the notes after the results.", "structure": {"cell": {"a": 7.356, "b": 6.939, "c": 6.941, "beta": 97.67}, "sites": [["Pb", "4i", 0.4682, 0, 0.2424], ["Au", "2a", 0, 0, 0], ["Np", "2c", 0, 0, 0.5], ["O", "4g", 0, 0.295, 0], ["O", "4h", 0, 0.3067, 0.5], ["O", "4i", 0.1659, 0, 0.2516], ["O", "4i", 0.2115, 0, 0.6808]], "relaxed_in": "r²SCAN", "starting_structure": "a calculated one from the Alexandria database"}, "values": {"filled_shells": {"Pb 6s": {"electrons_per_atom": 1.2, "centre_eV": -7.42, "lower_mark_eV": -8.9, "upper_mark_eV": -1.5}, "Pb 6p": {"electrons_per_atom": 0.8, "centre_eV": -4.5, "lower_mark_eV": -6.3, "upper_mark_eV": -2.3}, "Au 5d": {"electrons_per_atom": 8.8, "centre_eV": -4.19, "lower_mark_eV": -6.5, "upper_mark_eV": -1.5}, "Np 6d": {"electrons_per_atom": 1.6, "centre_eV": -4.43, "lower_mark_eV": -6.4, "upper_mark_eV": -2.7}, "Np 5f": {"electrons_per_atom": 3.7, "centre_eV": -2.23, "lower_mark_eV": -4.3, "upper_mark_eV": -0.5}, "O 2p": {"electrons_per_atom": 4.7, "centre_eV": -3.45, "lower_mark_eV": -6.3, "upper_mark_eV": -1.6}}, "states_at_the_fermi_level_per_eV_per_atom": 0.16, "mean_states_per_eV_per_atom_in_ranges_from_the_fermi_level": {"−1.5 to 0 eV": 0.32, "−0.3 to 0 eV": 0.15, "0 to 0.3 eV": 0.15, "0 to 1.5 eV": 0.22}, "shares_at_the_fermi_level_percent": {"O 2p": 35, "Pb 6s": 26, "Np 5f": 17, "Au 5d": 8, "Pb 6p": 2, "Np 6d": 1, "the rest": 11}, "states_at_the_fermi_level_per_eV_per_atom_of_its_element": {"Pb 6s": 0.25, "Pb 6p": 0.017, "Au 5d": 0.15, "Np 6d": 0.021, "Np 5f": 0.33, "O 2p": 0.084}}, "ground_state": {"method": "r²SCAN", "program": "our DFT code", "energy_above_hull_meV_per_atom": 85, "magnetic_order": "ferromagnetic", "kind_of_order_is_decided_in_this_method": false}, "notes_on_the_results": {"notes": ["Within 1.5 eV of the Fermi level the density of states, per eV and atom and averaged over about 0.1 eV, is highest (0.90) at the lower end of that range. Within 1.5 eV of the Fermi level it is lowest (0.006) at −0.90 eV.", "The remaining notes are on the crystal's structure and ground state.", "The magnetic order is undecided, since the lowest states are too close to rank with confidence."]}, "run_times": {"this_property": ["Our DFT code, r²SCAN single point with density of states (12 atoms, 245 k-points, 1,690-point k-mesh for the density of states, spin-polarised): 2.1 min on 16 vCPUs (Intel Xeon)."]}}